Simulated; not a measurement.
{"formula": "CrSn2F11", "space_group": "Iba2", "property": "magnetic ordering temperature, exchange couplings and magnons", "method": {"name": "r²SCAN+U (U = 1 eV on Cr) fit to collinear orders' energies, with a classical Monte Carlo", "program": "The DFT code and UppASD 6.0.2", "known_error": "On oxides and fluorides with a U it was mostly too low, and came within a quarter of the measured ordering temperature for 7 of 9 in our first test but only 1 of 11 in a second, where it gave 0.1 to 2 times the measured one, and it was far too high for a ferromagnetic iodide."}, "notes": ["These values belong to the calculated collinear order, which may well not be the real one, and another order would have others.", "The couplings are from the energies of collinear orders, with the relaxed crystal held. 15 runs were made, in cells of up to 56 atoms. The k-meshes have 16 to 27 points.", "The Curie–Weiss temperature is much rougher than an ordering temperature, and can have the wrong sign where couplings compete.", "A coupling's neighbours are the number of such pairs that an atom of its first site has, on average.", "With the same couplings, quantum spins S would have mean-field and Curie–Weiss temperatures (S + 1)/S times as large as these classical ones.", "With a U the couplings and magnons may still be too strong. Classical spins order too low, which can hide that in the temperature.", "The values leave out spin–orbit coupling.", "The remaining notes are on the crystal's structure and ground state.", "In our tests on five chlorides and bromides, the gap in r²SCAN with a U was up to 1.5 eV too narrow. We have tested no fluoride, whose gap may be several eV too narrow.", "r²SCAN+U can choose the wrong magnetic order, or give one to a crystal that really has none."], "caution": "The crystal's structure or ground state is in some doubt; see the notes after the results.", "structure": {"cell": {"a": 7.699, "b": 8.966, "c": 9.552}, "sites": [["Cr", "4a", 0, 0, 0], ["Sn", "8c", 0.1265, 0.3143, 0.2291], ["F", "4b", 0, 0.5, 0.1473], ["F", "8c", 0.0936, 0.1174, 0.3483], ["F", "8c", 0.0971, 0.2028, 0.052], ["F", "8c", 0.1361, 0.2883, 0.7578], ["F", "8c", 0.161, 0.4191, 0.3985], ["F", "8c", 0.1822, 0.0633, 0.6221]], "relaxed_in": "r²SCAN+U (U = 1 eV on Cr)", "starting_structure": "a calculated one from the Alexandria database"}, "values": {"curie_temperature_K": 0.83, "mean_field_temperature_K": 1.2, "curie_weiss_temperature_K": 1.2, "model_keeps_the_order": true, "magnon_bandwidth_meV": 0.45, "spin_wave_stiffness_meV_Å2": 0.93, "exchange_stiffness_pJ_per_m": 0.01, "mean_spins_with_what_they_induce_μB": {"Cr": 3.0}, "chief_couplings": [{"pair": "Cr–Cr", "distance_Å": 4.78, "neighbours": 2, "J_meV": 0.06}, {"pair": "Cr–Cr", "distance_Å": 5.91, "neighbours": 4, "J_meV": 0.06}, {"pair": "Cr–Cr", "distance_Å": 7.6, "neighbours": 4, "J_meV": -0.01}, {"pair": "Cr–Cr", "distance_Å": 7.6, "neighbours": 4, "J_meV": 0.0}, {"pair": "Cr–Cr", "distance_Å": 7.7, "neighbours": 2, "J_meV": 0.0}, {"pair": "Cr–Cr", "distance_Å": 8.97, "neighbours": 2, "J_meV": 0.0}, {"pair": "Cr–Cr", "distance_Å": 9.06, "neighbours": 4, "J_meV": 0.0}]}, "ground_state": {"method": "r²SCAN+U", "program": "dft", "energy_above_hull_meV_per_atom": 89, "magnetic_order": "ferromagnetic", "kind_of_order_is_decided_in_this_method": false}, "notes_on_the_results": {"notes": ["They are fitted to E = −Σ J e·e over pairs of unit vectors, so a positive J favours parallel spins. There are 7 couplings, out to 9.1 Å, which take in those of longer bonds. The fit misses the energies by 0.00 meV per spin, where those energies span 0.34 meV per spin.", "All of one atom's couplings add up to: Cr +0.31 meV.", "In the model this order is stable against every small turn, so no spiral, canting or other order lies lower.", "The magnons are from linear spin-wave theory without anisotropy. Their stiffness is the geometric mean of three principal values that run from 0.69 to 1.3 meV Å².", "The remaining notes are on the crystal's structure and ground state.", "The crystal's relaxation moved far from the starting structure.", "The crystal's relaxation began in space group Ibam with 28 atoms in the primitive cell, and didn't keep that symmetry.", "The magnetic order is undecided, since the lowest states are too close to rank with confidence.", "The gap depends on the order: in r²SCAN+U and on the same k-points, another state, with opposed spins and no net moment, has a gap that is 0.13 eV wider."]}, "run_times": {"this_property": ["r²SCAN+U single point, 2 runs (28 atoms, 3×3×3 k-mesh, spin-polarised): 41 to 49 s each on 4 vCPUs (Intel Xeon).", "r²SCAN+U single point, 13 runs (56 atoms, spin-polarised): from 15 s (3×3×3 k-mesh) to 58 s (18 k-points) on 16 vCPUs, summing to 8.3 min.", "UppASD, classical Heisenberg Monte Carlo temperature scan with the model's ground state and spin waves (2 spins and 22 couplings per cell, supercells of some thousands of spins): 16 s on 16 vCPUs (Intel Xeon).", "Together these used 2.4 vCPU-hours."]}}